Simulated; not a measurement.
{"formula": "Ag2IF·H2O", "space_group": "P2_1", "property": "Pockels effect", "method": {"name": "r²SCAN perturbation theory for χ⁽²⁾, the Raman tensors and the Born charges, and r²SCAN+rVV10 finite displacements for the vibrations at Γ, in a clamped cell at 0 K and at low optical frequency", "program": "The DFT code, with our own scripts for combining those by Veithen, Gonze and Ghosez's formula", "known_error": "The error of these figures isn't known, since our tests against measurement counted no such run."}, "notes": ["The groups that contain hydrogen are held in one orientation here. In a real crystal such groups often turn or are disordered, which can average their share of the effect away.", "The values leave out spin–orbit coupling.", "The remaining notes are on the crystal's structure and ground state.", "r²SCAN+rVV10 puts Cu's and Ag's filled d levels too high, so such a compound's gap is typically 1 to 2 eV too narrow, and can close."], "caution": "Some of these results are doubtful; see the notes after them.", "values": {"largest_r_pm_per_V": null, "largest_n3r_pm_per_V": null, "largest_n3r_over_the_permittivity_along_the_field_pm_per_V": null}, "structure": {"cell": {"a": 4.644, "b": 7.849, "c": 6.063, "beta": 97.61}, "sites": [["Ag", "2a", 0.0061, 0, 0.2868], ["Ag", "2a", 0.1017, 0.6342, 0.3007], ["O", "2a", 0.2345, 0.9861, 0.9726], ["H", "2a", 0.2818, 0.8639, 0.9545], ["H", "2a", 0.4196, 1.0525, 0.9953], ["I", "2a", 0.3369, 0.2991, 0.4769], ["F", "2a", 0.3086, 0.6642, -0.0289]], "relaxed_in": "r²SCAN+rVV10", "starting_structure": "a calculated one from the Materials Project"}, "ground_state": {"method": "r²SCAN+rVV10", "program": "dft", "energy_above_hull_meV_per_atom": 0, "magnetic_order": "none"}, "notes_on_the_results": {"notes": ["This run failed a check, so its figures are only in these notes, as calculated, and aren't given as values. The polar vibrations' springs are so weak, above all that of the one at 22 cm⁻¹, that an error of 0.06 eV/Å² in the force constants could change the result by more than a quarter. That vibration's kinetic energy is 79% Ag and 13% I. Most of the result comes from the ions, and a proton lies in a short hydrogen bond. Harmonic vibrations describe such a bond poorly, since they leave out the proton's zero-point motion and tunnelling.", "The electrons' response keeps r²SCAN's own gap, which is about 1.5 eV on its k-mesh, though a mesh can miss the band edges. The cell is clamped, as above its acoustic resonances, so the part that a piezoelectric strain adds is left out.", "r in pm/V, with its electrons' and its ions' parts in brackets, and x along a, y along b and z normal to both: r₁₂ = −3.19 (+0.16, −3.35), r₂₂ = +2.63 (+0.14, +2.49), r₆₁ = −2.39 (+0.15, −2.53), r₆₃ = −1.20 (+0.29, −1.49), r₃₂ = +0.75 (+0.07, +0.68), r₄₃ = −0.28 (+0.04, −0.33), and the other independent entries are smaller.", "The largest coefficient for any polarisation of the light and direction of the field is 3.20 pm/V, for light polarised at θ = 87° from z and φ = 180° from x, and a field along b. The clamped permittivity along that field is 11.4.", "Of that coefficient, taken as positive, the electrons give −0.11 pm/V and the ions +3.32. The ions' largest parts come from the vibrations at 39 cm⁻¹ (+2.60 pm/V, with its kinetic energy 67% on Ag and 27% on I), 85 cm⁻¹ (+1.64 pm/V, with 63% on I and 34% on Ag) and 22 cm⁻¹ (−0.84 pm/V, with 79% on Ag and 13% on I). With the force constants stiffer by an assumed error of 0.06 eV/Å², the largest r would be about 3.18 pm/V. With them as much softer, it could change far more.", "The electrons' refractive index n at low frequency is 1.891 for light polarised along z; 2.223 along a; 2.269 along b (x lies along a, and z is normal to a and b). A field E changes the refractive index n by −n³rE/2.", "The product n³r reaches 35.2 pm/V, for about the same light and field as r.", "The ratio of n³r to the clamped permittivity along the field reaches 3.54 pm/V, for light polarised at θ = 90° from z and φ = 40° from x, and a field at θ = 52° from z and φ = 13° from x. There n is 2.242, the clamped permittivity is 8.52, and r is 2.68 pm/V, of which the electrons give −0.31 pm/V and the ions +2.99. The ions' largest parts come from the vibrations at 72 cm⁻¹ (+1.63 pm/V, with its kinetic energy 62% on I and 36% on Ag) and 56 cm⁻¹ (+0.51 pm/V, with 93% on Ag). With the force constants stiffer by an assumed error of 0.06 eV/Å², the r in the largest n³r over the permittivity would be about 2.60 pm/V. With them as much softer, it could change far more.", "A proton lies in a short hydrogen bond, which harmonic vibrations describe poorly, so the ions' part is rough.", "The remaining notes are on the crystal's structure and ground state.", "The crystal's relaxation moved far from the starting structure.", "The crystal's strongest bonds, judged by their lengths, formed layers before its relaxation, and now form a three-dimensional network."]}, "run_times": {"this_property": ["r²SCAN DFPT Raman tensors and χ⁽²⁾ with their ground state (14 atoms, 60 k-points, 378-point k-mesh for the density and further k-points of its own for the field's response): 15 min on 16 vCPUs (AMD EPYC).", "r²SCAN+rVV10 finite-difference Γ-point phonons with their ground state (14 atoms, 120 k-points): 4.0 min on 16 vCPUs (AMD EPYC).", "r²SCAN DFPT permittivity and Born charges with their ground state (14 atoms, 120 k-points, further k-points of its own for the field's response): 2.1 min on 16 vCPUs (AMD EPYC).", "Together these used 5.7 vCPU-hours."]}}